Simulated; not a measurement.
{"property": "hyperfine couplings of a paramagnetic defect, as ESR and ENDOR would see them", "host": "SiGe, ordered as zinc blende (the real alloy is random)", "formula": "SiGe", "defect": "an interstitial Co", "symbol": "Co_i", "charge": 1, "spin_S": "1", "method": "Every coupling is calculated by DFT, and not measured, in the plane-wave PAW program VASP 6.6.1 (a patched build), with the tensors as in Szász, Hornos, Marsman and Gali (Phys. Rev. B 88, 075202). Each is under its method's name: the screened hybrid HSE06; DD-PBE0, an unscreened hybrid with a share of 1/ε∞ = 0.081 of exact exchange (with ε∞ from HSE06 in our DFT code); the meta-GGA r²SCAN; or the GGA PBEsol. With less exact exchange a trapped carrier tends to spread further. The cell has 216 sites, on r²SCAN's lattice from our DFT code, with the Γ point alone, a cutoff of 400 eV and the PAW files Co_pv, Ge_GW and Si_GW. The starting structure and the spin came from an earlier search over sites, shapes and spins, in r²SCAN and HSE06 in our DFT code. HSE06 relaxed it at that spin, aiming at forces under 0.05 eV/Å. Each method was then made self-consistent at that one structure and spin, from HSE06's orbitals. To show the one k-point's error, which is probably smaller in the hybrids, PBEsol was also run on a 2×2×2 Monkhorst–Pack mesh. The contact term includes VASP's perturbative term for the core's polarisation at Co, which VASP finds with a GGA's potential in every method. It leaves out the frozen core's polarisation at Ge and Si. No quadrupole coupling is given for Ge, as the field gradient there depends too much on the PAW file or on spin–orbit coupling. No zero-field splitting is given, since this method can't give one for spins on heavier atoms or on separate anions. The calculation is scalar-relativistic, with no spin–orbit coupling, and so has no g shift and no orbital term. It has no vibrations either. Nuclear spins, moments and abundances are from EasySpin's table, after Stone (IAEA INDC(NDS)-0658 and 0650).", "lab_check": "For transition-metal guests' own nuclei, the method missed its check against 28 measured couplings: HSE06's median error in a coupling's size was 39%, with 8 within 30%. DD-PBE0's was 39%, r²SCAN's 51% and PBEsol's 48%. Even the 16 d³ and d⁵ ions of V to Fe, which have little orbital moment, were all too small in size in HSE06, by 30 to 57%. The 5 d⁷ and d⁸ ions of Co, Ni and Cu, whose orbital term is left out, were all too large, by 15 to 216%. For nuclei other than transition-metal guests' own, the method passed its check against 73 measured couplings of 45 centres: HSE06's median error in a coupling's size was 7%, with 65 within 30%. DD-PBE0's was 7%, r²SCAN's 10% and PBEsol's 19%. HSE06's median error in 16 measured quadrupole couplings' sizes was 8%, and 58 of 71 centres had the point group of their source's model. Signs weren't checked, and many of the measured values were read from abstracts or from others' tables. Another 8 measured centres have no finished calculation.", "known_error": "In tests in HSE06 on a few centres, the largest coupling of the atom with the most spin changed by up to 7% in a cell twice as large (5 centres, in SiC, AlN, Si₃N₄ and HfO₂), by up to 3% with a higher cutoff and finer grids (9 centres), and by under 1% when relaxed further (10). In the first two of those tests, weaker couplings changed by up to 11% and 6%. All of those were at the Γ point. For five more centres in smaller cells of InGaZnO₄, In₂O₃ and ZnO, three of them at a mean-value point, the higher cutoff and finer grids changed none by over 4%. In narrower gaps the spin reaches further, and the errors are larger: for Se⁺ in Si, in PBEsol, 512 sites on a mesh changed the nearest Si's coupling by about 20%, and a weaker one by over a factor of two. Each PAW file was tested on a few small radicals or free ions, against all-electron X2C in PySCF in the same functional, with the coupling's operator by our own code. Each isotope below has VASP's error in a for the worst test with s-like spin, and for the worst with pure p or d spin, whose a comes from polarisation alone, where there was such a test. Those errors are percentages of the all-electron HSE06 value, and a positive one lies on the side away from zero. With p or d spin, much of r²SCAN's and PBEsol's difference from HSE06 in a is this error in the core's treatment, so b and the atoms' spins compare the functionals more fairly. The field gradients weren't tested in that way. Quadrupole couplings of B, Zn, Ga, Ge and In may be somewhat off. Searching 47 defects again, with three times the random moves, found a state that was over 0.1 eV lower at 5 of their 154 stable charges (3%), all in oxides.", "definitions": "Couplings are for H = S·A·I, with the state's whole spin S, and include the sign of the isotope's magnetic moment. The isotropic part a is the contact term. The axial part b is half of the dipolar principal value of largest size, so an axial tensor has a + 2b along its axis and a − b across it. At g = 2, 28.0 MHz splits a line by 1 mT. Vzz is the electric field gradient's principal value of largest size, and η is |Vxx − Vyy|/|Vzz|. In the methods other than HSE06, b and Vzz are from the principal values whose axes lie nearest to HSE06's. An atom's spin is the net spin, in electrons, of all the space that is nearer to it than to any other atom, so a vacancy's is shared among its neighbours. The parts by angular momentum are those within its PAW sphere, which misses much of a diffuse orbital and can take in some of a neighbour's. Places are in Å from the defect's middle. They and the axes are in the Cartesian frame of the primitive cell below. A small v is a vacancy.", "notes": ["Spin lies in the d shell of Co. Except in high-spin d⁵ and octahedral d³, the missing orbital term can change its couplings by up to a factor of three, or even their sign."], "structure_in_HSE06": {"in_words": "One Co lies between the sites, with 4 Si at 2.45 to 2.46 Å and 6 Ge at 2.80 to 2.81 Å.", "atoms_as_element_x_y_z_spin": ["Co 0.00 0.00 0.00 1.85", "Si 1.42 -1.42 1.42 0.02", "Si 1.41 1.42 -1.42 0.02", "Si -1.42 -1.42 -1.42 0.02", "Si -1.42 1.42 1.42 0.02", "Ge 2.80 0.00 0.00 -0.01", "Ge 0.00 -2.80 0.00 -0.01", "Ge 0.00 0.00 2.80 -0.01", "Ge 0.00 0.00 -2.81 -0.01", "Ge -2.81 0.00 0.00 -0.01", "Ge 0.00 2.81 0.00 -0.01"]}, "spin_on_all_atoms_by_element": {"HSE06": {"Co": 1.85, "Ge": -0.03, "Si": 0.18}, "DD-PBE0": {"Co": 1.65, "Ge": 0.05, "Si": 0.3}, "r²SCAN": {"Co": 1.71, "Ge": 0.0, "Si": 0.29}, "PBEsol": {"Co": 1.4, "Ge": 0.18, "Si": 0.42}, "PBEsol on the mesh": {"Co": 1.42, "Ge": 0.18, "Si": 0.4}}, "isotopes": {"⁵⁹Co": {"I": "7/2", "γ/2π_MHz/T": 10.077, "Q_barn": 0.42, "natural_abundance_percent": 100.0, "tests_on_radicals": {"with pure d spin": {"all_electron_a_in_HSE06_MHz": -307, "VASP's_error_percent": {"HSE06": 6, "r²SCAN": 34, "PBEsol": 7}}}}, "²⁹Si": {"I": "1/2", "γ/2π_MHz/T": -8.465, "natural_abundance_percent": 4.6832, "tests_on_radicals": {"with s-like spin": {"all_electron_a_in_HSE06_MHz": -416, "VASP's_error_percent": {"HSE06": 1, "r²SCAN": -5, "PBEsol": 2}}, "with pure p spin": {"all_electron_a_in_HSE06_MHz": -145, "VASP's_error_percent": {"HSE06": 3, "r²SCAN": -15, "PBEsol": 8}}, "VASP's_error_in_b_in_HSE06_percent": -1}}, "⁷³Ge": {"I": "9/2", "γ/2π_MHz/T": -1.49, "Q_barn": -0.19, "natural_abundance_percent": 7.73, "tests_on_radicals": {"with s-like spin": {"all_electron_a_in_HSE06_MHz": -209, "VASP's_error_percent": {"HSE06": 1, "r²SCAN": -2, "PBEsol": 1}}, "with pure p spin": {"all_electron_a_in_HSE06_MHz": -60.2, "VASP's_error_percent": {"HSE06": -3, "r²SCAN": -14, "PBEsol": 0}}, "VASP's_error_in_b_in_HSE06_percent": 1}}}, "about_the_shells": "No symmetry was imposed on the runs. The approximate point group has those of the crystal's operations that keep the nearby atoms within 0.07 Å (0.2 Å in a flexible network, if its bonds match), and the main spins and their couplings within 15%, in HSE06 or on a mesh if one was run. Spins and tensors are averaged over it, since the supercell and its k-point often have less symmetry than the defect. Where they split like nuclei by more than that, the group found is too low. A shell is the nuclei of one element that lie about as far from the defect's middle and whose principal values match within about 5% of the largest, by symmetry or by chance. Its values are their mean, and its place, neighbours and axis are those of one of them. Only the defect's own atoms, those with the most spin and the most strongly coupled are given, and none that lies nearly as close to the defect's image in the next cell. The values are for one frozen structure, whose spin can be gathered on fewer atoms than ESR finds. A real centre that hops or tunnels between like distortions shows their average, and one on another of the host's sites may differ.", "approximate_point_group": "Td", "shells": [{"nucleus": "⁵⁹Co", "count": 1, "role": "the defect's own and the one with the most spin in HSE06", "place_Å": "0.00 0.00 0.00", "neighbours": "4 Si at 2.45 to 2.46 Å and 6 Ge at 2.80 to 2.81 Å", "spin_on_each_atom": {"HSE06": 1.849, "DD-PBE0": 1.646, "r²SCAN": 1.709, "PBEsol": 1.398, "PBEsol on the mesh": 1.421}, "spin_in_its_sphere_in_HSE06": {"s": 0.01, "p": 0.01, "d": 1.83}, "isotropic_a_MHz": {"HSE06": -123, "DD-PBE0": -107, "r²SCAN": -90.7, "PBEsol": -91.9, "PBEsol on the mesh": -89.4}, "core's_part_of_a_in_HSE06_MHz": -233, "axial_b_MHz": {"HSE06": 0.0, "DD-PBE0": 0.0, "r²SCAN": 0.0, "PBEsol": 0.0, "PBEsol on the mesh": 0.0}, "principal_values_in_HSE06_MHz": [-123, -123, -123], "quadrupole_coupling_eQVzz/h_MHz": {"HSE06": 0.0, "DD-PBE0": 0.0, "r²SCAN": 0.0, "PBEsol": 0.0, "PBEsol on the mesh": 0.0}}, {"nucleus": "²⁹Si", "count": 4, "place_Å": "1.42 -1.42 1.42", "from_the_nearest_atom_with_the_most_spin_Å": 2.45, "neighbours": "4 Ge at 2.40 to 2.44 Å and 1 Co at 2.45 Å", "spin_on_each_atom": {"HSE06": 0.023, "DD-PBE0": 0.033, "r²SCAN": 0.034, "PBEsol": 0.039, "PBEsol on the mesh": 0.034}, "spin_in_its_sphere_in_HSE06": {"s": 0.001, "p": 0.014, "d": -0.003}, "isotropic_a_MHz": {"HSE06": -5.58, "DD-PBE0": -4.49, "r²SCAN": -10.4, "PBEsol": -3.65, "PBEsol on the mesh": -3.67}, "axial_b_MHz": {"HSE06": 0.7, "DD-PBE0": 1.31, "r²SCAN": 1.32, "PBEsol": 1.7, "PBEsol on the mesh": 1.51}, "principal_values_in_HSE06_MHz": [-6.28, -6.28, -4.19], "axis_of_b_in_HSE06": "-0.58 0.58 -0.58"}, {"nucleus": "²⁹Si", "count": 12, "place_Å": "-4.17 -1.39 1.40", "from_the_nearest_atom_with_the_most_spin_Å": 4.61, "neighbours": "4 Ge at 2.40 Å", "spin_on_each_atom": {"HSE06": 0.006, "DD-PBE0": 0.01, "r²SCAN": 0.009, "PBEsol": 0.013, "PBEsol on the mesh": 0.012}, "spin_in_its_sphere_in_HSE06": {"s": 0.001, "p": 0.003}, "isotropic_a_MHz": {"HSE06": -3.77, "DD-PBE0": -3.8, "r²SCAN": -4.53, "PBEsol": -3.55, "PBEsol on the mesh": -4.68}, "axial_b_MHz": {"HSE06": -0.5, "DD-PBE0": -0.76, "r²SCAN": -0.7, "PBEsol": -0.98, "PBEsol on the mesh": -0.86}, "principal_values_in_HSE06_MHz": [-4.77, -3.33, -3.2], "axis_of_b_in_HSE06": "0.66 0.53 -0.53"}, {"nucleus": "⁷³Ge", "count": 6, "place_Å": "-2.81 0.00 0.00", "from_the_nearest_atom_with_the_most_spin_Å": 2.81, "neighbours": "4 Si at 2.40 to 2.44 Å and 1 Co at 2.81 Å", "spin_on_each_atom": {"HSE06": -0.007, "DD-PBE0": 0.0, "r²SCAN": -0.005, "PBEsol": 0.008, "PBEsol on the mesh": 0.008}, "spin_in_its_sphere_in_HSE06": {"s": 0.002, "p": -0.007, "d": 0.002}, "isotropic_a_MHz": {"HSE06": -4.38, "DD-PBE0": -4.3, "r²SCAN": -4.37, "PBEsol": -3.66, "PBEsol on the mesh": -4.53}, "axial_b_MHz": {"HSE06": 0.2, "DD-PBE0": 0.33, "r²SCAN": 0.32, "PBEsol": 0.45, "PBEsol on the mesh": 0.39}, "principal_values_in_HSE06_MHz": [-4.7, -4.46, -3.98], "axis_of_b_in_HSE06": "0.00 0.71 0.71"}, {"nucleus": "⁷³Ge", "count": 4, "place_Å": "-2.81 2.81 2.80", "from_the_nearest_atom_with_the_most_spin_Å": 4.86, "neighbours": "4 Si at 2.40 Å", "spin_on_each_atom": {"HSE06": -0.003, "DD-PBE0": -0.002, "r²SCAN": -0.002, "PBEsol": 0.0, "PBEsol on the mesh": 0.0}, "spin_in_its_sphere_in_HSE06": {"s": -0.001, "p": -0.002}, "isotropic_a_MHz": {"HSE06": 1.25, "DD-PBE0": 1.37, "r²SCAN": 1.27, "PBEsol": 1.62, "PBEsol on the mesh": 1.44}, "axial_b_MHz": {"HSE06": 0.05, "DD-PBE0": 0.04, "r²SCAN": 0.05, "PBEsol": 0.03, "PBEsol on the mesh": 0.04}, "principal_values_in_HSE06_MHz": [1.36, 1.2, 1.2], "axis_of_b_in_HSE06": "0.58 -0.58 -0.58"}], "agreement_between_methods": {"about": "Each is against HSE06. The overlap is 1 − Σ|s − s′|/Σ(|s| + |s′|) over all atoms, and is 1 where their spins are the same. The counts and the mean are over the shells above that have a principal value of 5 MHz or more in HSE06, and the mean is of the changes' sizes, in the principal value whose axis lies nearest to that of HSE06's largest.", "DD-PBE0": {"overlap_of_the_atoms'_spins": 0.9, "shells_with_the_same_sign_of_a": "2 of 2", "same_strongest_shell": true, "mean_change_in_the_largest_principal_value_percent": 10}, "r²SCAN": {"overlap_of_the_atoms'_spins": 0.93, "shells_with_the_same_sign_of_a": "2 of 2", "same_strongest_shell": true, "mean_change_in_the_largest_principal_value_percent": 57}, "PBEsol": {"overlap_of_the_atoms'_spins": 0.78, "shells_with_the_same_sign_of_a": "2 of 2", "same_strongest_shell": true, "mean_change_in_the_largest_principal_value_percent": 20}}, "host_crystal": {"space_group": "F-43m", "primitive_cell_Å": ["2.7734 -2.7734 0.0000", "-2.7734 0.0000 -2.7734", "2.7734 2.7734 0.0000"], "supercell_matrix": [[3, 6, 3], [3, 0, 3], [3, 0, -3]], "nearest_image_Å": 16.6}, "run_times": ["a rough start in PBEsol or PBEsol+U, an HSE06 relaxation, and the couplings in HSE06 and then in the three other methods, and in PBEsol on a mesh, in VASP (217 atoms): 8,202 s on 32 vCPUs (AMD EPYC)."]}